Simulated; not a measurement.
{"formula": "BaYCuCoO5", "space_group": "P4mm", "property": "phonon spectrum", "method": {"name": "harmonic phonons by finite displacements in r²SCAN+U", "program": "The DFT code for the forces and phonopy 4.13 for the interpolation, with our own scripts for the force constants and sums", "known_error": "In our tests of r²SCAN on magnetic insulators, mostly with a U, the highest optical frequency at Γ, without any longitudinal shift, was typically 1% from the measured one and at worst 35% (17 crystals), and the entropy, which lacks the spins' part, up to 22% too low (4)."}, "notes": ["The force constants are from frozen waves at 6 distinct wavevectors, on a superlattice that is at least 7 Å across.", "The LO–TO splitting is from Born charges and ε∞ found by perturbation theory with PBEsol+U, on the crystal as relaxed in PBEsol+U, with a U of 3.32 eV on Co and 7 eV on Cu, so the longitudinal modes and the highest frequency are less sure than the rest.", "The optical frequencies at Γ are without the shift of the longitudinal modes.", "On a superlattice under 10 Å across the displacements may be off by 5% or more, since it has few of the long waves on which they rest.", "The sums over the modes are given whether or not the crystal survives to each temperature, and leave out anharmonicity, thermal expansion and the spins' part.", "An instability between the calculated wavevectors could be missed, as could a weak one to a uniform strain.", "The Debye temperature is that of a Debye spectrum with the same mean frequency, and can lie far from the usual one, which rests on the sound waves.", "The dispersion's lines are in the reciprocal axes of the conventional cell, and run from Γ up to the wave that doubles the primitive cell. A point with * is interpolated, which is least sure for the lowest branches, and can make a real mode imaginary. At ζ = 0 the longitudinal modes have their shift for that direction. On a superlattice under 10 Å across, a low mode with * can be off by half or more, as one was in our test of HfVGe.", "The remaining notes are on the crystal's structure and ground state.", "r²SCAN binds monovalent Cu in oxides too weakly against divalent Cu and the metal, by about 0.1 eV for each Cu atom in our test against measurement. So it makes Cu₂O unstable against CuO and Cu, though the real one is stable.", "r²SCAN+U can choose the wrong magnetic order, or give one to a crystal that really has none."], "caution": "The crystal's structure or ground state is in some doubt; see the notes after the results.", "values": {"has_imaginary_modes": false, "highest_frequency_cm-1": 672, "optical_frequencies_at_gamma_cm-1": [93, 93, 113, 135, 135, 149, 185, 185, 192, 226, 263, 263, 319, 334, 334, 350, 372, 372, 465, 495, 495, 574, 574, 651], "highest_longitudinal_frequency_at_gamma_cm-1": 672, "frequencies_at_zone_boundary_cm-1": {"Z": [57, 57, 63, 63, 85, 114, 140, 140, 153, 185, 185, 201, 235, 264, 264, 335, 335, 347, 371, 371, 422, 481, 495, 495, 574, 574, 662], "R": [65, 90, 118, 121, 137, 145, 162, 186, 202, 205, 221, 258, 267, 278, 292, 314, 327, 370, 370, 376, 412, 466, 469, 520, 527, 557, 634], "M": [72, 102, 110, 110, 158, 161, 161, 164, 212, 225, 225, 235, 245, 245, 297, 297, 330, 330, 340, 357, 357, 423, 429, 522, 567, 607, 639], "X": [76, 90, 105, 123, 137, 141, 166, 190, 199, 224, 224, 247, 265, 283, 292, 311, 313, 368, 370, 377, 411, 465, 476, 508, 545, 558, 631], "A": [84, 99, 99, 106, 158, 158, 161, 161, 202, 202, 211, 234, 271, 271, 300, 300, 327, 327, 340, 354, 354, 428, 431, 517, 576, 595, 642]}, "dispersion_cm-1": {"(ζ, 0, 0)": {"ζ = 0": [0, 0, 0, 93, 94, 113, 135, 136, 149, 185, 192, 198, 226, 263, 272, 319, 334, 350, 356, 372, 418, 465, 495, 510, 574, 614, 651], "ζ = 1/4*": [57, 77, 96, 106, 112, 133, 161, 165, 184, 189, 210, 226, 234, 278, 285, 297, 325, 358, 370, 373, 433, 448, 481, 513, 566, 583, 641], "ζ = 1/2": [76, 90, 105, 123, 137, 141, 166, 190, 199, 224, 224, 247, 265, 283, 292, 311, 313, 368, 370, 377, 411, 465, 476, 508, 545, 558, 631]}, "(ζ, ζ, 0)": {"ζ = 0": [0, 0, 0, 93, 94, 113, 135, 136, 149, 185, 192, 198, 226, 263, 272, 319, 334, 350, 356, 372, 418, 465, 495, 510, 574, 614, 651], "ζ = 1/4*": [71, 86, 102, 112, 124, 150, 177, 187, 200, 222, 225, 234, 243, 269, 281, 290, 298, 332, 361, 401, 413, 427, 476, 507, 548, 604, 639], "ζ = 1/2": [72, 102, 110, 110, 158, 161, 161, 164, 212, 225, 225, 235, 245, 245, 297, 297, 330, 330, 340, 357, 357, 423, 429, 522, 567, 607, 639]}, "(0, 0, ζ)": {"ζ = 0": [0, 0, 0, 93, 93, 133, 135, 135, 169, 185, 185, 192, 233, 263, 263, 334, 334, 350, 372, 372, 427, 472, 495, 495, 574, 574, 672], "ζ = 1/4*": [31, 31, 51, 83, 83, 128, 138, 138, 160, 185, 185, 197, 234, 263, 263, 334, 334, 349, 372, 372, 424, 477, 495, 495, 574, 574, 667], "ζ = 1/2": [57, 57, 63, 63, 85, 114, 140, 140, 153, 185, 185, 201, 235, 264, 264, 335, 335, 347, 371, 371, 422, 481, 495, 495, 574, 574, 662]}}, "density_of_states": {"bin_width_cm-1": 40, "percent_of_modes": [0, 5, 9, 11, 8, 11, 10, 8, 7, 7, 5, 5, 4, 3, 5, 2, 2]}, "mean_frequency_cm-1": 295, "mean_frequency_by_element_cm-1": {"Ba": 104, "Y": 172, "Cu": 221, "Co": 263, "O": 379}, "debye_temperature_of_the_mean_frequency_K": 566, "widest_gap_cm-1": 17, "branch_groups": [{"branches": 26, "range_cm-1": [0, 614], "kinetic_energy_percent": {"O": 54, "Ba": 12, "Cu": 12, "Y": 12, "Co": 11}}, {"branches": 1, "range_cm-1": [631, 672], "kinetic_energy_percent": {"O": 86, "Co": 13}}], "zero_point_energy_meV_per_atom": 54.8, "vibrational_free_energy_meV_per_atom": {"50 K": 55, "100 K": 53, "200 K": 42, "298 K": 22, "600 K": -75, "1000 K": -262}, "vibrational_entropy_J_per_K_mol_atoms": {"50 K": 1.5, "100 K": 5.8, "200 K": 15.1, "298 K": 22.7, "600 K": 38.4, "1000 K": 50.7}, "isochoric_heat_capacity_J_per_K_mol_atoms": {"50 K": 3.5, "100 K": 9.5, "200 K": 17.2, "298 K": 20.6, "600 K": 23.7, "1000 K": 24.5}, "isochoric_specific_heat_at_298_K_J_per_g_K": 0.433, "mean_on_site_force_constant_N_per_m": {"Ba": 103, "Y": 178, "Cu": 225, "Co": 298, "O": 154}, "rms_displacement_along_one_axis_at_298_K_Å": {"Ba": 0.084, "Y": 0.07, "Cu": 0.07, "Co": 0.065, "O": 0.085}, "rms_displacement_along_one_axis_at_0_K_Å": {"Ba": 0.037, "Y": 0.036, "Cu": 0.039, "Co": 0.037, "O": 0.058}, "rms_displacement_by_axis_at_298_K_Å": {"Ba": {"c": 0.097, "perpendicular to c": 0.077}, "Y": {"c": 0.077, "perpendicular to c": 0.066}, "Cu": {"c": 0.089, "perpendicular to c": 0.058}, "Co": {"c": 0.071, "perpendicular to c": 0.063}, "O": {"c": 0.097, "perpendicular to c": 0.079}}}, "structure": {"cell": {"a": 3.866, "c": 7.622}, "sites": [["Ba", "1a", 0, 0, 0], ["Y", "1a", 0, 0, 0.4782], ["Cu", "1b", 0.5, 0.5, 0.2634], ["Co", "1b", 0.5, 0.5, 0.7228], ["O", "1b", 0.5, 0.5, 0.9567], ["O", "2c", 0.5, 0, 0.2835], ["O", "2c", 0.5, 0, 0.6543]], "relaxed_in": "r²SCAN+U (U = 2.3 eV on Co)", "starting_structure": "a calculated one from the Alexandria database"}, "ground_state": {"method": "r²SCAN+U", "program": "dft", "energy_above_hull_meV_per_atom": 1, "magnetic_order": "antiferromagnetic"}, "notes_on_the_results": {"notes": ["The zone's boundary is listed only where a wave doubles the cell. The softest mode there has 76% of its kinetic energy on Ba and 10% on O, and moves the atoms mostly perpendicular to c. Ba moves furthest.", "The forces are those of its calculated antiferromagnetic order at 0 K.", "The remaining notes are on the crystal's structure and ground state.", "One compound that might be among its lowest competing phases, Cu₅Co₁₉O₃₂ (structure by analogy, space group R3m, with 56 atoms in its primitive cell), went uncalculated, so the energy above the hull may be too low.", "The crystal has moments on Cu, which has no U, and in our tests on such compounds the gap in r²SCAN+U was typically a third of HSE06's."]}, "run_times": {"this_property": ["r²SCAN+U single point, 50 runs (spin-polarised): from 26 s (18 atoms, 256 k-points) to 3.2 min (36 atoms, 128 k-points) on 16 vCPUs (AMD EPYC), summing to 1.7 h.", "PBEsol+U single point, 6 runs (18 atoms, spin-polarised): from 11 s (32 k-points, light settings) to 41 s (256 k-points) on 4 vCPUs (AMD EPYC), summing to 2.2 min.", "PBEsol+U search for the lowest filling of the orbitals, 2 runs (18 atoms, 16 k-points, spin-polarised, light settings): 15 to 47 s each on 4 vCPUs (AMD EPYC).", "PBEsol+U relaxation (18 atoms, 100 k-points, spin-polarised, 8 steps): 23 s on 16 vCPUs (AMD EPYC).", "PBEsol+U single point with band energies, 2 runs (18 atoms, 200 k-points, spin-polarised): 18 s (bands at 24 k-points) and 27 s (bands at 62 k-points) on 16 vCPUs (AMD EPYC).", "PBEsol+U DFPT permittivity and Born charges with their ground state (18 atoms, 100 k-points, further k-points of its own for the field's response, spin-polarised): 61 s on 16 vCPUs (AMD EPYC).", "phonopy, phonon spectrum and thermal properties from given force constants (9 atoms): 2 s on 4 vCPUs (AMD EPYC).", "phonopy, phonon density of states from given force constants (9 atoms): 2 s on 4 vCPUs (AMD EPYC).", "phonopy, phonon dispersion from given force constants (9 atoms): 2 s on 4 vCPUs (AMD EPYC).", "Together these used 28 vCPU-hours."]}}